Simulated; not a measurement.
{"formula": "Zr4CuSi4", "space_group": "C2/m", "property": "surface energy and work function", "of": {"face": "(0 0 1)", "termination": "ZrSi, with ZrSi at 1.89 Å and Cu at 3.14 Å beneath it as cut"}, "method": {"name": "r²SCAN on a slab", "program": "dft", "known_error": "In our r²SCAN tests, work functions were 0.2 eV too low on average and up to 0.7 (37 faces of 16 crystals), and five elements' mean surface energies within 21% of measurement; compounds' are untested."}, "notes": ["The surface stress is rough: in our test on one face of a metal, it went from 0.8 to 1.9 N/m with the mesh and the thickness.", "The cut breaks 21.5 Zr–Si (2.77 Å), 16.1 Zr–Zr (3.44 Å) and 5.4 Si–Si (2.43 Å) bonds per nm², for the two new faces together.", "The slab is bare and stoichiometric. A learned potential (PET-OMat) chose its cut and starting positions, from which r²SCAN relaxed it. A reconstruction may have been missed, and no other thickness was tried."], "structure": {"cell": {"a": 9.83, "b": 3.783, "c": 8.698, "beta": 109.44}, "sites": [["Zr", "4i", 0.1085, 0, 0.3802], ["Zr", "4i", 0.2442, 0, 0.8424], ["Cu", "2a", 0, 0, 0], ["Si", "4i", 0.3876, 0, 0.386], ["Si", "4i", 0.4639, 0, 0.1482]], "relaxed_in": "r²SCAN", "starting_structure": "a guess, made by putting other elements into another crystal's structure, and relaxing or resizing it with learned potentials", "slab": {"atoms": 18, "thickness_A": 16.4, "surface_cell": {"a": 3.78, "b": 5.27, "gamma": 111.0}}}, "values": {"surface_energy_J_per_m2": 1.92, "work_function_eV": 3.63, "tensile_surface_stress_averaged_over_directions_N_per_m": 2.0, "outer_atoms_move_out_from_slab_middle_A": {"Zr": -0.09, "Si": 0.07}}, "ground_state": {"method": "r²SCAN", "program": "dft", "energy_above_hull_meV_per_atom": 0, "magnetic_order": "none"}, "notes_on_the_results": {"notes": ["Another cut of this face gives 1.9 J/m²."]}, "run_times": {"this_property": ["The learned potential PET-OMat, first guess at the structure, which DFT may not use (9 atoms): 9 s on 4 vCPUs (AMD EPYC).", "The learned potential PET-OMat, screening and relaxations of candidate slabs, 3 runs (at most 112 atoms): from 21 s (1 face) to 3.5 min (16 faces) on 16 vCPUs, summing to 4.2 min.", "r²SCAN relaxation in a fixed cell, 4 runs (cell with vacuum): from 15 s (18 atoms, 100 k-points, 5 steps) to 80 s (45 atoms, 28 k-points, 5 steps) on 16 vCPUs, summing to 3.1 min.", "r²SCAN single point, 8 runs: from 26 s (9 atoms, 1,800 k-points) to 49 s (45 atoms, 55 k-points, cell with vacuum) on 16 vCPUs, summing to 4.7 min.", "Together these used 3.2 vCPU-hours.", "These runs were for 4 cuts of its faces together."]}}